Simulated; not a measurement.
{"formula": "Zr9S2", "space_group": "I4_1/amd", "property": "surface energy and work function", "of": {"face": "(1 0 1)", "terminations": ["ZrS2, with 2 Zr at 0.26 Å beneath it as cut", "Zr, with Zr at 0.21 Å and 3 Zr at 0.44 Å beneath it as cut"]}, "method": {"name": "r²SCAN on a slab", "program": "dft", "known_error": "In our r²SCAN tests, work functions were 0.2 eV too low on average and up to 0.7 (37 faces of 16 crystals), and five elements' mean surface energies within 21% of measurement; compounds' are untested."}, "notes": ["The surface stress is rough: in our test on one face of a metal, it went from 0.8 to 1.9 N/m with the mesh and the thickness.", "The cut breaks 38.7 Zr–Zr (2.87 to 3.77 Å) and 11.3 Zr–S (2.58 to 2.77 Å) bonds per nm², for the two new faces together.", "The slab's two sides differ, so its energy and stress are their means, and any pair of numbers is in the order of the terminations.", "The slab is bare and stoichiometric. A learned potential (PET-OMat) chose its cut and starting positions, from which r²SCAN relaxed it, with its middle held. A reconstruction may have been missed, and no other thickness was tried."], "values": {"mean_surface_energy_J_per_m2": 1.67, "work_function_eV": [3.41, 3.39], "mean_tensile_surface_stress_averaged_over_directions_N_per_m": 1.6, "outer_atoms_move_out_from_slab_middle_A": [{"S": -0.07, "Zr": -0.16}, {"Zr": -0.44}]}, "structure": {"origin_choice": 2, "cell": {"a": 9.814, "c": 19.215}, "sites": [["Zr", "8e", 0, 0.25, 0.0089], ["Zr", "16f", 0.1785, 0, 0], ["Zr", "16h", 0, 0.03, 0.8572], ["Zr", "16h", 0, 0.0782, 0.5702], ["Zr", "16h", 0, 0.1039, 0.3009], ["S", "16g", 0.2721, 0.5221, 0.875]], "relaxed_in": "r²SCAN", "starting_structure": "a measured one from the Crystallography Open Database", "slab": {"atoms": 88, "thickness_A": 17.5, "surface_cell": {"a": 9.81, "b": 11.85, "gamma": 114.5}}}, "ground_state": {"method": "r²SCAN", "program": "dft", "energy_above_hull_meV_per_atom": 0, "magnetic_order": "none"}, "notes_on_the_results": {"notes": ["Another cut of this face gives 1.68 J/m², as the mean of its two sides."]}, "run_times": {"this_property": ["The learned potential PET-OMat, first guess at the structure, which DFT may not use (44 atoms): 11 s on 4 vCPUs (AMD EPYC).", "The learned potential PET-OMat, screening and relaxations of candidate slabs, 4 runs: from 61 s (at most 112 atoms, 1 face) to 5.8 min (at most 183 atoms, 7 faces) on 16 vCPUs (AMD EPYC), summing to 12 min.", "r²SCAN relaxation in a fixed cell, 6 runs (88 atoms, 16 k-points, cell with vacuum): from 4.9 min (6 steps) to 6.9 min (7 steps) on 16 vCPUs (AMD EPYC), summing to 34 min.", "r²SCAN single point, 10 runs: from 77 s (44 atoms, 250 k-points) to 6.6 min (88 atoms, 30 k-points, cell with vacuum) on 16 vCPUs (AMD EPYC), summing to 34 min.", "Together these used 21 vCPU-hours.", "These runs were for 6 cuts of its faces together."]}}